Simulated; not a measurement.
{"formula": "KN2", "space_group": "C2/m", "property": "relaxed structure and formation energy", "method": {"name": "r²SCAN", "program": "dft", "known_error": "On compounds other than oxides and halides in our tests, it missed measured formation enthalpies by 0.06 eV per atom and volumes by 1.6% on average. Its competing phases and elements may have used any of our builds. Put on one zero, their energies agreed within 0.13 meV per atom in nine of ten, but about one magnetic run in fifty ended in another state."}, "notes": ["A learned potential took the relaxation's first steps, and DFT finished it. No distortion of lower symmetry was looked for, except any that an order of spins or orbitals brings, so the crystal may be unstable against one.", "The hull is built from a list of measured and predicted phases of these elements, in the same method. Most of those were relaxed by a learned potential and then loosely by DFT, which in a few left the potential's cell as it was.", "The states at the Fermi level are averaged over about 0.1 eV.", "The crystal's structure is within 0.1 Å of space group Immm.", "The formation energy is relative to bcc K and N₂ molecules.", "r²SCAN makes azides too stable beside N₂. In our tests without dispersion, 11 metal azides all came out below their measured formation enthalpies (Gray and Waddington, 1956, Proc. R. Soc. Lond. A 235, 106), by 0.5 to 1.1 eV for each N₃ group. So an azide can seem stable though the real one would release energy by giving off N₂."], "caution": "Some of these results are doubtful; see the notes after them.", "structure": {"cell": {"a": 7.891, "b": 3.865, "c": 4.332, "beta": 122.95}, "sites": [["K", "2a", 0, 0, 0], ["N", "4i", 0.4118, 0, 0.4116]], "relaxed_in": "r²SCAN", "before_relaxation": {"source": "a calculated one from the Alexandria database", "space_group": "I4/mmm", "cell": {"a": 4.182, "c": 6.648}, "sites": [["K", "2a", 0, 0, 0], ["N", "4e", 0, 0, 0.4112]]}}, "values": {"formation_energy_eV_per_atom": -0.21, "energy_above_hull_meV_per_atom": 0, "cohesive_energy_eV_per_atom": 3.69, "band_gap_eV": 0.0, "states_at_fermi_level_per_eV_per_atom": 0.4, "unenhanced_sommerfeld_coefficient_mJ_per_K2_per_mol_of_atoms": 0.94, "density_g_per_cm3": 2.01, "volume_Å3_per_atom": 18.48, "magnetic_order": "antiferromagnetic", "kind_of_order_is_decided_in_this_method": true, "net_moment_μB_per_formula_unit": 0.0, "dimensions_of_bonding": 3, "is_polar": false, "nearest_neighbours_Å": {"N–N": 1.17, "K–N": 2.73}, "neighbours": {"K": "10 N (2 at 2.73 and 8 at 2.96 Å)", "N": "1 N at 1.17 Å and 5 K (1 at 2.73 and 4 at 2.96 Å)"}, "shortest_distances_of_other_pairs_Å": {"K–K": 3.87}, "lowest_mixture_of_other_formulas": [{"formula": "KN3", "space_group": "I4/mcm", "share_of_atoms": 0.889, "formation_energy_eV_per_atom": -0.191, "structure_is_from": "the Materials Project"}, {"formula": "K", "share_of_atoms": 0.111}], "energy_above_that_mixture_meV_per_atom": -40}, "notes_on_the_results": {"notes": ["The crystal's relaxation began in space group I4/mmm with 3 atoms in the primitive cell, and didn't keep that symmetry.", "Only some starts reach its moments, and DFT often gives such a metal moments that the real one lacks, so this one's may not be real."]}, "run_times": {"relaxation_and_ground_state": ["The learned potential PET-MAD, first guess at the structure, which DFT may not use (3 atoms): 12 s on 4 vCPUs (AMD EPYC).", "r²SCAN single point, 8 runs: from 5 s (3 atoms, 800 k-points, light settings) to 15 s (6 atoms, 432 k-points, spin-polarised, light settings) on 4 vCPUs (Intel Xeon), summing to 67 s.", "r²SCAN single point, 3 runs (6 atoms, spin-polarised): from 9 s (500 k-points, light settings) to 48 s (2,048 k-points) on 16 vCPUs (Intel Xeon), summing to 66 s.", "r²SCAN relaxation, 2 runs (3 atoms, 9×9×9 k-mesh, 6 steps): 9 s and 14 s (spin-polarised) on 4 vCPUs (Intel Xeon).", "r²SCAN relaxation, 3 runs: from 8 s (3 atoms, 16×16×16 k-mesh, 5 steps) to 18 s (3 atoms, 16×16×16 k-mesh, spin-polarised, 5 steps) on 16 vCPUs (Intel Xeon), summing to 36 s.", "r²SCAN single point with band energies (6 atoms, 2,048 k-points, bands at 516 k-points, spin-polarised): 31 s on 16 vCPUs (Intel Xeon).", "Together these used 42 vCPU-minutes."]}}